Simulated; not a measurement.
{"formula": "Ti3RhGe2", "space_group": "Immm", "property": "plasma frequency and Fermi velocity", "method": {"name": "r²SCAN", "program": "The DFT code and BoltzTraP2 26.3.1", "known_error": "In our tests on 28 metals, its plasma frequencies missed the measured ones by 13% in the median and were mostly too high, most of all in the magnets Fe and FeSn, at 1.7 and 2.6 times the measured."}, "notes": ["BoltzTraP2 interpolated the bands from 980 irreducible k-points. The sums over the Fermi surface are at 300 K, without spin–orbit coupling. The plasma frequency is Drude's, unscreened. All electrons are taken to have one mean free path λ, which isn't calculated. Correlations that make electrons heavier are left out."], "structure": {"cell": {"a": 3.53, "b": 3.86, "c": 13.81}, "sites": [["Ti", "2a", 0, 0, 0], ["Ti", "4j", 0.5, 0, 0.1734], ["Rh", "2c", 0.5, 0.5, 0], ["Ge", "4j", 0.5, 0, 0.3618]], "relaxed_in": "r²SCAN", "starting_structure": "a calculated one from the Alexandria database"}, "values": {"plasma_frequency_eV": 3.28, "rms_fermi_velocity_1e5_m_per_s": 2.88, "resistivity_times_mean_free_path_1e-16_ohm_m2": 13.9, "lowest_plasma_frequency_eV": 2.64, "highest_plasma_frequency_eV": 3.97, "resistivity_times_mean_free_path_along_best_axis_1e-16_ohm_m2": 9.82, "resistivity_times_mean_free_path_along_worst_axis_1e-16_ohm_m2": 19.7}, "ground_state": {"method": "r²SCAN", "program": "dft", "energy_above_hull_meV_per_atom": 36, "magnetic_order": "none"}, "notes_on_the_results": {"notes": ["The plasma frequency is 3.97 eV along a, 3.10 along b and 2.64 along c, with a root mean square of 3.28. On their own k-mesh, these sums have 0.78 states per eV and atom at the Fermi level.", "The resistivity times λ is 9.82 × 10⁻¹⁶ Ω m² along a, 15.9 along b and 19.7 along c, with a harmonic mean of 13.9."]}, "run_times": {"this_property": ["r²SCAN single point with band energies, 3 runs (6 atoms, 480 k-points): from 16 s (bands at 145 k-points) to 24 s (bands at 320 k-points) on 4 vCPUs (AMD EPYC), summing to 63 s.", "r²SCAN single point with band energies, 2 runs (6 atoms, 480 k-points): 7 s (bands at 373 k-points) and 12 s (bands at 980 k-points) on 16 vCPUs (AMD EPYC).", "BoltzTraP2, band interpolation and Boltzmann transport, 3 runs (6 atoms, 6 bands): from 5 s (145 irreducible k-points) to 8 s (980 irreducible k-points) on 4 vCPUs (AMD EPYC), summing to 18 s.", "Together these used 10 vCPU-minutes."]}}